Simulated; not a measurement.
{"formula": "NiPd6In", "space_group": "P4/mmm", "property": "relaxed structure and formation energy", "method": {"name": "r²SCAN", "program": "dft", "known_error": "On magnetic metals in our tests, it missed measured formation enthalpies by 0.08 eV per atom and volumes by 2% on average. Its competing phases and elements may have used any of our builds. Put on one zero, their energies agreed within 0.13 meV per atom in nine of ten, but about one magnetic run in fifty ended in another state."}, "notes": ["A learned potential took the relaxation's first steps, and DFT finished it. No distortion of lower symmetry was looked for, except any that an order of spins or orbitals brings, so the crystal may be unstable against one.", "The hull is built from a list of measured and predicted phases of these elements, in the same method. Most of those were relaxed by a learned potential and then loosely by DFT, which in a few left the potential's cell as it was.", "In our tests the cohesive energies of 22 transition metals missed by 0.4 eV per atom on average, and a compound carries its elements' errors in proportion.", "The states at the Fermi level are averaged over about 0.1 eV.", "A label such as Pd1 counts that element's sites, in the structure's order.", "Our list of phases has no other structure of this formula, so none was compared.", "r²SCAN can give a metal moments that are too large, or that the real one lacks, and can choose the wrong order."], "caution": "Some of these results are doubtful; see the notes after them.", "structure": {"cell": {"a": 3.938, "c": 7.756}, "sites": [["Ni", "1a", 0, 0, 0], ["Pd", "1c", 0.5, 0.5, 0], ["Pd", "1d", 0.5, 0.5, 0.5], ["Pd", "4i", 0, 0.5, 0.2381], ["In", "1b", 0, 0, 0.5]], "relaxed_in": "r²SCAN", "before_relaxation": {"source": "a calculated one from the Alexandria database", "space_group": "P4/mmm", "cell": {"a": 3.968, "c": 7.867}, "sites": [["Ni", "1a", 0, 0, 0], ["Pd", "1c", 0.5, 0.5, 0], ["Pd", "1d", 0.5, 0.5, 0.5], ["Pd", "4i", 0, 0.5, 0.2384], ["In", "1b", 0, 0, 0.5]]}}, "values": {"formation_energy_eV_per_atom": -0.209, "energy_above_hull_meV_per_atom": 57, "cohesive_energy_eV_per_atom": 4.17, "band_gap_eV": 0.0, "states_at_fermi_level_per_eV_per_atom": 1.0, "unenhanced_sommerfeld_coefficient_mJ_per_K2_per_mol_of_atoms": 2.35, "density_g_per_cm3": 11.21, "volume_Å3_per_atom": 15.04, "magnetic_order": "ferromagnetic", "kind_of_order_is_decided_in_this_method": false, "net_moment_μB_per_formula_unit": 1.9, "dimensions_of_bonding": 3, "is_polar": false, "nearest_neighbours_Å": {"Ni–Pd": 2.7, "Pd–Pd": 2.7, "Pd–In": 2.78}, "neighbours": {"Ni": "12 Pd (8 at 2.70 and 4 at 2.78 Å) [cuboctahedron]", "Pd1": "8 Pd at 2.70 Å and 4 Ni at 2.78 Å [cuboctahedron]", "Pd2": "4 In at 2.78 Å and 8 Pd at 2.83 Å [cuboctahedron]", "Pd3": "2 Ni at 2.70 Å, 8 Pd (2 at 2.70, 4 at 2.78 and 2 at 2.83 Å) and 2 In at 2.83 Å [cuboctahedron]", "In": "12 Pd (4 at 2.78 and 8 at 2.83 Å) [cuboctahedron]"}, "shortest_distances_of_other_pairs_Å": {"Ni–In": 3.88, "Ni–Ni": 3.94, "In–In": 3.94}, "lowest_mixture_of_other_formulas": [{"formula": "Pd4In", "space_group": "I4/m", "share_of_atoms": 0.625, "formation_energy_eV_per_atom": -0.414, "structure_is_from": "our own calculations"}, {"formula": "NiPd3", "space_group": "P4/mmm", "share_of_atoms": 0.333, "formation_energy_eV_per_atom": -0.023, "structure_is_by_analogy": true}, {"formula": "Ni", "share_of_atoms": 0.042}], "energy_above_that_mixture_meV_per_atom": 57}, "notes_on_the_results": {"notes": ["The formation energy is relative to ferromagnetic fcc Ni, fcc Pd (ferromagnetic in r²SCAN, unlike the real metal; the moments lower that metal by about 10 meV per Pd atom) and tetragonal In.", "The magnetic order is undecided, since the lowest states are too close to rank with confidence.", "A distortion to a lower symmetry strains the crystal by up to 0.3% and shifts atoms by up to 0.02 Å, which is averaged out in the structure that is given."]}, "run_times": {"relaxation_and_ground_state": ["The learned potential PET-OMat, first guess at the structure, which DFT may not use (8 atoms): 11 s on 4 vCPUs (AMD EPYC).", "r²SCAN single point, 10 runs (spin-polarised): from 20 s (8 atoms, 64 k-points) to 1.8 min (8 atoms, 810 k-points) on 4 vCPUs (AMD EPYC), summing to 9.2 min.", "r²SCAN single point (16 atoms, 400 k-points, spin-polarised): 51 s on 16 vCPUs (AMD EPYC).", "r²SCAN relaxation (8 atoms, 294 k-points, spin-polarised, 6 steps): 51 s on 16 vCPUs (AMD EPYC).", "r²SCAN single point (8 atoms, 384 k-points, light settings): 10 s on 4 vCPUs (AMD EPYC).", "r²SCAN single point, 6 runs (spin-polarised): from 17 s (16 atoms, 192 k-points, light settings) to 60 s (16 atoms, 400 k-points) on 16 vCPUs (AMD EPYC), summing to 3.4 min.", "r²SCAN relaxation (16 atoms, 160 k-points, spin-polarised, 5 steps): 51 s on 16 vCPUs (AMD EPYC).", "r²SCAN single point with band energies (8 atoms, 800 k-points, bands at 324 k-points, spin-polarised): 28 s on 16 vCPUs (AMD EPYC).", "Together these used 2.3 vCPU-hours."]}}